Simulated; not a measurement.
{"formula": "CsTlPdF6", "space_group": "Imma", "property": "magnetic ground state among collinear orders", "method": {"name": "r²SCAN", "program": "dft", "known_error": "On oxides and halides that come out as metals without a U in our tests, it told rightly whether a magnet has a net moment or is an antiferromagnet in 25 of 44, and gave moments to 32 of 38 that have no magnetic order. Its competing phases and elements may have used any of our builds. Put on one zero, their energies agreed within 0.13 meV per atom in nine of ten, but about one magnetic run in fifty ended in another state."}, "notes": ["The values leave out spin–orbit coupling."], "caution": "Some of these results are doubtful; see the notes after them.", "values": {"magnetic_order": "none", "kind_of_order_is_decided_in_this_method": true, "net_moment_μB_per_formula_unit": 0.0}, "structure": {"cell": {"a": 8, "b": 8.144, "c": 10.332}, "sites": [["Cs", "4e", 0, 0.25, 0.6566], ["Tl", "4c", 0.25, 0.25, 0.25], ["Pd", "4a", 0, 0, 0], ["F", "4e", 0, 0.25, 0.0365], ["F", "4e", 0, 0.25, 0.3555], ["F", "16j", 0.1726, 0.0228, 0.8679]], "relaxed_in": "r²SCAN", "starting_structure": "a calculated one from the Alexandria database"}, "ground_state": {"method": "r²SCAN", "program": "dft", "energy_above_hull_meV_per_atom": 86}, "notes_on_the_results": {"notes": ["No lower state came from starting with parallel or opposed spins.", "In our runs, under 1% of the halogen-rich crystals that began from a measured structure were metals without moments. So the real crystal may distort, split its valences or take moments, and have a gap, though HSE06 seldom opened one in such a metal's own structure."]}}